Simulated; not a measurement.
{"formula": "Ca3Ag2Zn4", "space_group": "C2/m", "property": "electric field gradients and quadrupole couplings", "method": {"name": "r²SCAN", "program": "dft", "known_error": "In our tests on 74 crystals, 83 quadrupole couplings of various elements lay typically 10% from the measured ones, and within 25% four times in five, though small ones can be far off."}, "notes": ["The gradients are for atoms at rest. Vzz is the tensor's principal value of largest size. A coupling is the size of eQVzz/h, for the isotope's tabulated quadrupole moment Q (Stone, IAEA, INDC(NDS)-0833, 2021). A site's number counts its element's sites in the structure's order."], "caution": "Some of these results are doubtful; see the notes after them.", "structure": {"cell": {"a": 10.622, "b": 4.506, "c": 8.689, "beta": 105.91}, "sites": [["Ca", "2a", 0, 0, 0], ["Ca", "4i", 0.3832, 0, 0.6256], ["Ag", "4i", 0.2973, 0, 0.24], ["Zn", "4i", 0.0894, 0, 0.6324], ["Zn", "4i", 0.2706, 0, 0.9255]], "relaxed_in": "r²SCAN", "starting_structure": "a calculated one from the Alexandria database"}, "values": {"sites": {"Ca1": {"Vzz_1e21_V_per_m2": -2.95, "asymmetry": 0.36, "isotope": "43Ca", "quadrupole_coupling_size_MHz": 2.91, "highest_NQR_line_MHz": 0.616}, "Ca2": {"Vzz_1e21_V_per_m2": 1.3, "asymmetry": 0.88, "isotope": "43Ca", "quadrupole_coupling_size_MHz": 1.28, "highest_NQR_line_MHz": 0.252}, "Ag": {"Vzz_1e21_V_per_m2": 7.77, "asymmetry": 0.34}, "Zn1": {"Vzz_1e21_V_per_m2": 5.36, "asymmetry": 0.0, "Vzz_axis": "at 89° to its shortest bond (to Zn)", "isotope": "67Zn", "quadrupole_coupling_size_MHz": 15.8, "highest_NQR_line_MHz": 4.75}, "Zn2": {"Vzz_1e21_V_per_m2": 5.69, "asymmetry": 0.53, "Vzz_axis": "at 80° to its shortest bond (to Ag)", "isotope": "67Zn", "quadrupole_coupling_size_MHz": 16.8, "highest_NQR_line_MHz": 4.8}}}, "ground_state": {"method": "r²SCAN", "program": "dft", "energy_above_hull_meV_per_atom": 46, "magnetic_order": "none"}, "notes_on_the_results": {"notes": ["At Ca1, Ca2 and Ag, a coarser mesh of k-points may change the gradient by up to a quarter, or by 0.04 × 10²¹ V/m² where it is small.", "Where the asymmetry is near 1, Vzz's sign and axis say little."]}, "run_times": {"this_property": ["r²SCAN single point with electric field gradients, 2 runs (9 atoms): 13 s (960 k-points) and 77 s (2,160 k-points) on 16 vCPUs."]}}